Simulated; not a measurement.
{"formula": "K2InNpBr6", "space_group": "P2_1/c", "property": "relaxed structure and formation energy", "method": {"name": "r²SCAN+U (U = 1 eV on Np)", "program": "dft", "known_error": "On 18 oxides and halides of Np and Pu in our tests, each left out of the fit of its elements' energies, it missed measured formation enthalpies by 0.04 eV per atom on average, but, partly against estimated enthalpies, it put some halides 0.05 to 0.27 too low."}, "notes": ["A learned potential took the relaxation's first steps, and DFT finished it. No distortion of lower symmetry was looked for, except any that an order of spins or orbitals brings, so the crystal may be unstable against one.", "The values with spin–orbit coupling rest on a further run, with no atom moved and the spins started along c. All the others leave it out.", "The hull is built from a list of measured and predicted phases of these elements, in the same method. Most of those were relaxed by a learned potential and then loosely by DFT, which in a few left the potential's cell as it was.", "The energies of the metals with a U, and of O₂, F₂ and Cl₂, each have a shift that is fitted to measured formation enthalpies.", "In our tests on halides, partly against estimated enthalpies, the method favoured trivalent Np too much, by up to 0.25 eV per atom, which bears on the energy above the hull.", "A label such as Br1 counts that element's sites, in the structure's order.", "The formation energy is relative to bcc K, tetragonal In, Np's fitted energy and solid Br₂.", "Our list of phases has no other structure of this formula, so none was compared.", "The moments on neptunium are the spins alone, without the orbital moment, which opposes the spin and is usually as large or larger. The real moments on neptunium, and their order, may be quite different, or they may vanish.", "Neptunium has no stable isotope, so this crystal is radioactive.", "The formation energy isn't corrected for spin–orbit coupling.", "In our tests on NpO₂ and PuO₂, the gap in r²SCAN+U was 0.9 to 1.4 eV too narrow (against the measured gaps in McCleskey et al., J. Appl. Phys. 113, 013515, 2013).", "r²SCAN+U can choose the wrong magnetic order, or give one to a crystal that really has none."], "caution": "Some of these results are doubtful; see the notes after them.", "values": {"formation_energy_eV_per_atom": -1.734, "energy_above_hull_meV_per_atom": 38, "band_gap_eV": 2.58, "gap_is_direct": false, "least_direct_gap_eV": 2.61, "density_g_per_cm3": 4.05, "volume_Å3_per_atom": 37.28, "magnetic_order": "ferromagnetic", "kind_of_order_is_decided_in_this_method": false, "net_moment_μB_per_formula_unit": 4.0, "band_gap_with_spin_orbit_eV": 2.54, "dimensions_of_bonding": 3, "is_polar": false, "nearest_neighbours_Å": {"Np–Br": 2.9, "In–Br": 3.23, "K–Br": 3.3}, "neighbours": {"K": "7 Br at 3.30 to 3.88 Å [1 more Br at 4.26 Å]", "In": "6 Br (2 at 3.23, 2 at 3.27 and 2 at 3.28 Å) [InBr₆ octahedron, angles 83 to 97°]", "Np": "6 Br (2 at 2.90, 2 at 2.91 and 2 at 2.92 Å) [NpBr₆ octahedron]", "Br1": "1 Np at 2.90 Å, 1 In at 3.23 Å and 3 K (1 at 3.32, 1 at 3.55 and 1 at 3.88 Å)", "Br2": "1 Np at 2.92 Å, 1 In at 3.28 Å and 2 K at 3.38 and 3.51 Å", "Br3": "1 Np at 2.91 Å, 1 In at 3.27 Å and 2 K at 3.30 and 3.31 Å"}, "lowest_mixture_of_other_formulas": [{"formula": "K2NpBr5", "space_group": "Pnma", "share_of_atoms": 0.8, "formation_energy_eV_per_atom": -2.023, "structure_is_by_analogy": true}, {"formula": "InBr", "space_group": "Cmcm", "share_of_atoms": 0.2, "formation_energy_eV_per_atom": -0.765, "structure_is_from": "the Materials Project"}], "energy_above_that_mixture_meV_per_atom": 38}, "structure": {"cell": {"a": 7.738, "b": 8.555, "c": 13.351, "beta": 122.49}, "sites": [["K", "4e", 0.2044, 0.0912, 0.7435], ["In", "2a", 0, 0, 0], ["Np", "2d", 0.5, 0, 0.5], ["Br", "4e", 0.1332, 0.174, 0.4376], ["Br", "4e", 0.2639, 0.7105, 0.4227], ["Br", "4e", 0.4102, 0.0641, 0.2627]], "relaxed_in": "r²SCAN+U (U = 1 eV on Np)", "before_relaxation": {"source": "a calculated one from the Alexandria database", "space_group": "P2_1/c", "cell": {"a": 7.87, "b": 8.538, "c": 13.77, "beta": 123.71}, "sites": [["K", "4e", 0.2125, 0.0851, 0.7467], ["In", "2a", 0, 0, 0], ["Np", "2d", 0.5, 0, 0.5], ["Br", "4e", 0.1393, 0.1786, 0.4348], ["Br", "4e", 0.2622, 0.7127, 0.4265], ["Br", "4e", 0.4055, 0.0583, 0.2673]]}}, "notes_on_the_results": {"notes": ["Through its 6 Br, In shares corners with 6 Np. Through its 6 Br, Np shares corners with 6 In. That count leaves out K.", "The magnetic order is undecided, since the lowest states are too close to rank with confidence. The spins lie 7.7 Å or more apart and hardly couple, so they would be paramagnetic at all but the lowest temperatures.", "Occupations of the f shells' natural orbitals, out of 1 for each spin, with U = 1 eV on Np: Np, majority 1.00 × 4, 0.04 × 2, 0.01 and minority 0.04, 0.03 × 2, 0.01 × 3, 0.00. These 5f orbitals are found without spin–orbit coupling, which would mix them, so the real states are combinations of them.", "The electrons with a U may settle in several states, and this is the lowest that a search found in this cell.", "The band gap is indirect, from the zone-boundary point k = (0, 0.5, 0.5) to the zone-boundary point k = (0.5, 0.5, −0.5). Both edges of the gap belong to the majority spin. The least direct gap within one spin lies at the zone-boundary point k = (0, 0.5, 0.5). Here k is in the reciprocal axes of the conventional cell."]}, "run_times": {"relaxation_and_ground_state": ["The learned potential PET-OMat, first guess at the structure, which DFT may not use (20 atoms): 9 s on 4 vCPUs (Intel Xeon).", "r²SCAN+U single point, 10 runs (spin-polarised): from 23 s (20 atoms, 18 k-points, light settings) to 86 s (20 atoms, 18 k-points) on 16 vCPUs (Intel Xeon), summing to 6.5 min.", "r²SCAN+U single point, 3 runs (20 atoms, spin-polarised, light settings): from 38 s (8 k-points) to 2.2 min (12 k-points) on 4 vCPUs (Intel Xeon), summing to 3.6 min.", "r²SCAN+U search for the lowest filling of the orbitals, 2 runs (20 atoms, 4 k-points, spin-polarised, light settings): 2.7 to 4.2 min each on 4 vCPUs (Intel Xeon).", "r²SCAN+U relaxation, 3 runs (20 atoms, spin-polarised): from 4.6 min (60 k-points, 2 steps) to 11 min (18 k-points, 12 steps) on 16 vCPUs (Intel Xeon), summing to 22 min.", "r²SCAN+U single point with band energies, 3 runs (20 atoms, spin-polarised): from 68 s (12 k-points, bands at 14 k-points) to 2.5 min (60 k-points, bands at 38 k-points) on 16 vCPUs (Intel Xeon), summing to 5.9 min.", "r²SCAN+U+SOC single point with band energies (20 atoms, 12 k-points, bands at 14 k-points): 7.0 min on 16 vCPUs (Intel Xeon).", "Together these used 12 vCPU-hours."]}}